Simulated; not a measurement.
{"formula": "La4AuSe2S", "space_group": "P2/m", "property": "relaxed structure and formation energy", "method": {"name": "r²SCAN+rVV10", "program": "our DFT code"}, "notes": ["A learned potential took the relaxation's first steps, and DFT finished it. No distortion of lower symmetry was looked for, except any that an order of spins or orbitals brings, so the crystal may be unstable against one.", "The values with spin–orbit coupling rest on a further run, with no atom moved. All the others leave it out. In our tests on six compounds, our DFT code and VASP differed by 0.01 eV per atom on average in the coupling's effect on the formation energy.", "The hull is built from a list of measured and predicted phases of these elements, in the same method. Most of those were relaxed by a learned potential and then loosely by DFT, which in a few left the potential's cell as it was.", "In our tests the cohesive energies of 22 transition metals missed by 0.4 eV per atom on average, and a compound carries its elements' errors in proportion.", "The states at the Fermi level are averaged over about 0.1 eV.", "A label such as La1 counts that element's sites, in the structure's order.", "The formation energy is relative to double hcp La, fcc Au, trigonal Se and orthorhombic S₈.", "Our list of phases has no other structure of this formula, so none was compared."], "structure": {"cell": {"a": 7.467, "b": 4.234, "c": 7.504, "beta": 109.48}, "sites": [["La", "2m", 0.2604, 0, 0.756], ["La", "2n", 0.251, 0.5, 0.2447], ["Au", "1a", 0, 0, 0], ["Se", "1f", 0, 0.5, 0.5], ["Se", "1g", 0.5, 0, 0.5], ["S", "1e", 0.5, 0.5, 0]], "relaxed_in": "r²SCAN+rVV10", "before_relaxation": {"source": "a calculated one from the Alexandria database", "space_group": "P2/m", "cell": {"a": 7.5, "b": 4.25, "c": 7.527, "beta": 109.37}, "sites": [["La", "2m", 0.2619, 0, 0.7556], ["La", "2n", 0.2542, 0.5, 0.2471], ["Au", "1a", 0, 0, 0], ["Se", "1f", 0, 0.5, 0.5], ["Se", "1g", 0.5, 0, 0.5], ["S", "1e", 0.5, 0.5, 0]]}}, "values": {"formation_energy_eV_per_atom": -1.925, "energy_above_hull_meV_per_atom": 46, "cohesive_energy_eV_per_atom": 5.58, "band_gap_eV": 0.0, "states_at_fermi_level_per_eV_per_atom": 0.79, "unenhanced_sommerfeld_coefficient_mJ_per_K2_per_mol_of_atoms": 1.87, "density_g_per_cm3": 7.0, "volume_Å3_per_atom": 27.96, "magnetic_order": "none", "formation_energy_with_spin_orbit_eV_per_atom": -1.937, "band_gap_with_spin_orbit_eV": 0.0, "states_at_fermi_level_with_spin_orbit_per_eV_per_atom": 0.8, "dimensions_of_bonding": 3, "is_polar": false, "nearest_neighbours_Å": {"La–S": 2.97, "La–Au": 3.01, "La–Se": 3.03}, "neighbours": {"La1": "2 S at 2.97 Å, 3 Se (1 at 3.03 and 2 at 3.08 Å) and 1 Au at 3.08 Å", "La2": "2 Au at 3.01 Å, 1 S at 3.02 Å and 3 Se (2 at 3.04 and 1 at 3.10 Å)", "Au": "6 La (4 at 3.01 and 2 at 3.08 Å) [octahedron]", "Se1": "6 La (4 at 3.08 and 2 at 3.10 Å)", "Se2": "6 La (2 at 3.03 and 4 at 3.04 Å)", "S": "6 La (4 at 2.97 and 2 at 3.02 Å)"}, "lowest_mixture_of_other_formulas": [{"formula": "LaSe", "space_group": "Fm-3m", "share_of_atoms": 0.5, "formation_energy_eV_per_atom": -2.274, "structure_is_from": "the Materials Project"}, {"formula": "LaAu", "space_group": "Cmcm", "share_of_atoms": 0.25, "formation_energy_eV_per_atom": -0.87, "structure_is_from": "the Materials Project"}, {"formula": "LaS", "space_group": "Fm-3m", "share_of_atoms": 0.25, "formation_energy_eV_per_atom": -2.466, "structure_is_from": "the Materials Project"}], "energy_above_that_mixture_meV_per_atom": 46}, "notes_on_the_results": {"notes": ["Through its 3 Se and 2 S, La1 shares edges with 8 La, and corners with 9 La (La–S/Se–La 90 to 180°). Through its 3 Se and 1 S, La2 shares edges with 5 La, and corners with 10 La (La–Se/S–La 88 to 180°). That count leaves out Au.", "No lower state came from starting with parallel or opposed spins. The relaxation ended with a net 0.21 μB in its cell of 8 atoms, which counts as only a trace, so the final run had no spin."], "on_the_method": {"known_error": "On compounds with a large volume per atom in our tests, it missed measured formation enthalpies by 0.06 eV per atom and volumes by 1.7% on average. Its competing phases and elements may have used any of our builds. Put on one zero, their energies agreed within 0.13 meV per atom in nine of ten, but about one magnetic run in fifty ended in another state."}}, "run_times": {"relaxation_and_ground_state": ["The learned potential PET-MAD, first guess at the structure, which DFT may not use (8 atoms): 13 s on 4 vCPUs (AMD EPYC).", "Our DFT code, r²SCAN+rVV10 single point, 3 runs (8 atoms): from 12 s (160 k-points, light settings) to 18 s (48 k-points, spin-polarised) on 4 vCPUs (AMD EPYC), summing to 43 s.", "Our DFT code, r²SCAN+rVV10 single point, 9 runs: from 9 s (8 atoms, 144 k-points, spin-polarised, light settings) to 38 s (16 atoms, 72 k-points, spin-polarised, light settings) on 16 vCPUs (AMD EPYC), summing to 3.0 min.", "Our DFT code, r²SCAN+rVV10 relaxation, 2 runs (8 atoms, 168 k-points, spin-polarised, 6 steps): 30 to 35 s each on 16 vCPUs (AMD EPYC).", "Our DFT code, r²SCAN+rVV10 single point with band energies (8 atoms, 224 k-points, bands at 311 k-points): 18 s on 16 vCPUs (AMD EPYC).", "Our DFT code, r²SCAN+rVV10 single point with density of states (8 atoms, 80 k-points, 640-point k-mesh for the density of states): 15 s on 16 vCPUs (AMD EPYC).", "Our DFT code, r²SCAN+rVV10+SOC single point with density of states (8 atoms, 80 k-points, 640-point k-mesh for the density of states): 43 s on 16 vCPUs (AMD EPYC).", "Together these used 90 vCPU-minutes."]}}